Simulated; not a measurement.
{"film": "amorphous In–Ga–Zn oxide (In:Ga:Zn = 1:1:2)", "defect": "an oxygen vacancy", "method": "Plane-wave PAW DFT in VASP 6.6.1, with the potentials In_d, Ga_d_GW, Zn, O and H, at 450 eV, in a periodic amorphous cell of about 72 metal atoms, made self-consistent at the one k-point (¼, ¼, ¼). Each run begins with a rough one in PBEsol, which in a charged cell gives a BRMIX warning, as it starts from neutral atoms. Every run is a single point at a structure that r²SCAN relaxed in our DFT code, in a cell that a learned potential had quenched. A defect's structure is a minimum from a search about one site. It needn't be the lowest there, nor its charge the stable one. The cell has one defect for about 100 O, and a uniform background cancels any charge. Its O are matched to the perfect film's by the least movement, which also names any vacant site, and a distance from the defect is from the nearest of that site and its H. The O K edge is the absorption of X-rays by one O's 1s electron, in the dipole approximation, as the mean of three polarisations. The cell is made self-consistent, without spin, with a whole 1s electron or half of one taken from that O and from the cell, in the meta-GGA r²SCAN or LAK. With that density held, the empty levels are found at four special k-points. A line's energy is its level, plus the cost in total energy of the whole hole in the same functional, plus one constant for each method, which puts crystalline ZnO's highest peak at 537.6 eV, the median of seven published spectra, which span 1.1 eV. Lines are Gaussians, 1 eV wide at half height, and there are no vibrations or excitations of a second electron. Everything is for 528 to 548 eV. The edge is where the cross-section first reaches 0.25 Mb, the mean energy is weighted by it, and a peak is a maximum that stands out by 3% of the highest. An initial-state shift is the depth of r²SCAN's 1s level with no hole, less the mean in the perfect cell. For that, the levels of the half of the atoms that lie furthest from the defect are aligned with the perfect cell's. The O is the hydroxyl's, or at a vacancy the one within 4 Å whose level the vacancy changes most, up or down. It's compared with the O at the same site of the perfect film. A film's spectrum would be the mean over all its O. The initial-state shifts aren't corrected for the charged defect's periodic images or background. In, Ga and Zn count as bonded to O within 2.65, 2.35 and 2.5 Å, and to H within 2.45, 2.2 and 2.25, and H to O within 1.3.", "film's_making": "The film is modelled by 8 cubic, periodic and stoichiometric cells of 162 atoms, with no surface and no hydrogen of their own. A learned potential cooled each from a melt, at 30 K/ps from 1,900 to 700 K, at no pressure. Most compositions were cooled more slowly, but those like this one then tend to crystallise. r²SCAN relaxed the cells to zero pressure, though a cube keeps a shear stress of about 1 GPa, and aged them: it put a vacancy (neutral, and +2) or a proton at each O, or a hydride beside each metal atom, relaxed, undid that and relaxed again, and kept any form that was over 0.04 eV lower with no O–O or metal–metal bond. A wider search can still find lower ones. A sputtered or ALD film isn't made so, and its structure may differ.", "known_errors": "At three sites in r²SCAN with a whole hole, a 3×3×3 mesh in place of the four k-points changed the cross-section by 1% on average, and moved the edge and peaks by at most 0.1 eV, though a faint peak can come or go. No larger cell was tried, and no second code has repeated a spectrum.", "lab_check": "Six measured peaks of crystalline β-Ga₂O₃, In₂O₃ and Mg(OH)₂ were compared with our nearest ones. On the scale that we had fixed beforehand, from the highest peaks of ZnO and MgO, r²SCAN's with a whole hole were 1.0 eV off on average, or 30% of the peaks' spacing, which misses our bar of 15%. That matched different peaks of MgO, so after seeing the spectra we set the scale here on ZnO alone. On it the miss is 0.5 eV (15%) with a whole hole in either functional, which is no fresh test. Half a hole does as well on the oxides, but gives no separate first peak in the hydroxide. The heights weren't checked, and we found no measured spectrum of a film like these or of a defect.", "series": "O K edges: oxygen vacancies in amorphous In–Ga–Zn oxide (In:Ga:Zn = 1:1:2)", "cell": {"name": "cell 8, site 121", "atoms_with_no_defect": "In18 Ga18 Zn36 O90", "side_Å": 12.73, "film's_density_g/cm³": 5.67}, "charge": "+2", "metals_about_the_vacant_site_in_the_perfect_film": "In2Zn2", "atoms_within_4_Å_of_the_defect_or_described_below,_by_their_numbers_in_this_cell,_xyz_in_Å": "the vacant site: 0.00 0.00 0.00; O 82: -2.05 1.04 -0.17; Zn 54: 1.31 -1.65 0.97; In 4: -1.95 -0.71 1.07; In 2: -0.26 -1.20 -2.00; O 98: 1.46 -0.05 -2.06; Zn 37: 0.31 2.53 -1.08; O 150: -1.85 -1.95 -0.71; O 141: -0.37 -2.19 1.75; O 115: 0.82 -2.73 -0.66; O 149: -1.52 0.86 2.44; O 158: 2.86 -0.68 0.89; O 140: 2.05 2.47 -0.16; Zn 59: -1.75 2.46 1.14; Zn 55: 0.20 0.87 3.28; O 136: -0.26 2.13 -2.85; O 135: -1.94 -0.43 -3.03; In 16: 3.54 0.99 -0.22; O 97: -0.26 3.66 0.45; O 109: 1.68 1.97 2.84; In 12: -0.92 -3.79 0.10", "about_this_form": ["A wider search in r²SCAN has since found a lower form at this site and charge."], "O": "atom 82", "is": "the most changed O within 4 Å", "neighbours_(and_how_many_O_each_metal_has)": "Zn at 1.89 Å (4 O), Zn at 1.96 Å (4 O), In at 2.14 Å (5 O)", "from_the_defect_Å": 2.31, "in_the_perfect_film": "Zn at 1.82 Å (4 O), Zn at 1.91 Å (4 O), In at 2.14 Å (6 O)", "moved_from_there_Å": 0.42, "initial-state_shift_in_r²SCAN_eV": -0.02, "of_which_the_change_from_the_perfect_film_eV": 0.89, "absorption_in_the_perfect_film": {"cross-section_in_Mb_at_every_0.5_eV_from_528_eV": {"r²SCAN, whole hole": "0.00 0.00 0.00 0.00 0.02 0.05 0.13 0.23 0.38 0.61 0.85 0.81 0.62 0.64 0.77 0.77 0.77 0.91 0.96 0.78 0.55 0.45 0.47 0.54 0.56 0.52 0.42 0.36 0.38 0.39 0.38 0.38 0.38 0.40 0.37 0.35 0.39 0.42 0.45 0.45 0.42", "r²SCAN, half a hole": "0.00 0.00 0.00 0.02 0.05 0.10 0.17 0.25 0.38 0.61 0.78 0.72 0.65 0.73 0.79 0.78 0.90 1.11 1.17 0.91 0.67 0.60 0.65 0.69 0.71 0.63 0.51 0.47 0.47 0.47 0.46 0.46 0.48 0.44 0.40 0.42 0.44 0.47 0.49 0.47 0.45", "LAK, whole hole": "0.00 0.00 0.00 0.01 0.02 0.07 0.15 0.28 0.44 0.69 0.86 0.74 0.60 0.67 0.77 0.73 0.75 0.88 0.89 0.70 0.50 0.42 0.45 0.51 0.52 0.50 0.41 0.35 0.37 0.38 0.37 0.37 0.37 0.39 0.36 0.35 0.38 0.41 0.45 0.44 0.41"}, "peaks_in_eV_(and_Mb)": {"r²SCAN, whole hole": "533.2 (0.87), 535.2 (0.79), 536.8 (0.97), 539.9 (0.56), 544.4 (0.40), 547.2 (0.46)", "r²SCAN, half a hole": "533.1 (0.78), 536.8 (1.19), 539.9 (0.71), 546.9 (0.50)", "LAK, whole hole": "533.0 (0.86), 535.0 (0.77), 536.8 (0.92), 539.9 (0.52), 544.5 (0.39), 547.2 (0.45)"}, "edge_eV": {"r²SCAN, whole hole": 531.56, "r²SCAN, half a hole": 531.51, "LAK, whole hole": 531.41}, "mean_energy_eV": {"r²SCAN, whole hole": 538.63, "r²SCAN, half a hole": 538.77, "LAK, whole hole": 538.54}}, "absorption_with_the_defect": {"cross-section_in_Mb_at_every_0.5_eV_from_528_eV": {"r²SCAN, whole hole": "0.00 0.00 0.00 0.00 0.02 0.07 0.19 0.40 0.65 0.88 0.99 0.93 0.75 0.65 0.71 0.73 0.65 0.61 0.63 0.62 0.54 0.42 0.37 0.42 0.48 0.47 0.42 0.38 0.37 0.39 0.41 0.47 0.55 0.55 0.51 0.47 0.46 0.46 0.44 0.46 0.44", "r²SCAN, half a hole": "0.00 0.00 0.00 0.01 0.05 0.14 0.27 0.42 0.62 0.84 1.02 0.97 0.80 0.83 0.94 0.87 0.77 0.80 0.84 0.78 0.60 0.48 0.50 0.57 0.58 0.55 0.48 0.43 0.44 0.44 0.48 0.58 0.62 0.60 0.56 0.54 0.54 0.52 0.54 0.54 0.47", "LAK, whole hole": "0.00 0.00 0.00 0.00 0.03 0.09 0.23 0.48 0.76 0.93 0.95 0.84 0.69 0.63 0.71 0.68 0.60 0.58 0.60 0.59 0.51 0.40 0.36 0.41 0.46 0.44 0.41 0.37 0.36 0.39 0.41 0.46 0.53 0.53 0.50 0.47 0.46 0.44 0.43 0.45 0.43"}, "peaks_in_eV_(and_Mb)": {"r²SCAN, whole hole": "533.0 (1.00), 535.3 (0.74), 540.1 (0.48), 544.2 (0.56)", "r²SCAN, half a hole": "533.1 (1.03), 535.0 (0.95), 537.0 (0.84), 539.8 (0.59), 544.0 (0.62), 547.3 (0.55)", "LAK, whole hole": "532.8 (0.96), 535.1 (0.72), 540.1 (0.46), 544.2 (0.54)"}, "edge_eV": {"r²SCAN, whole hole": 531.17, "r²SCAN, half a hole": 530.92, "LAK, whole hole": 531.05}, "mean_energy_eV": {"r²SCAN, whole hole": 538.6, "r²SCAN, half a hole": 538.65, "LAK, whole hole": 538.52}}, "change_from_the_perfect_film_eV": {"edge": {"r²SCAN, whole hole": -0.39, "r²SCAN, half a hole": -0.59, "LAK, whole hole": -0.36}, "mean energy": {"r²SCAN, whole hole": -0.02, "r²SCAN, half a hole": -0.11, "LAK, whole hole": -0.02}}, "run_times": ["r²SCAN ground state, with core levels and field gradients, in VASP, 2 runs (161 to 162 atoms): 625 to 724 s each on 16 vCPUs (AMD EPYC).", "r²SCAN single point with a core hole, and its absorption at that density, in VASP, 2 runs (161 to 162 atoms): 2,221 to 2,810 s each on 16 vCPUs (AMD EPYC, Intel Xeon).", "r²SCAN single point with half a core hole, and its absorption at that density, in VASP, 2 runs (161 to 162 atoms): 2,142 to 2,515 s each on 16 vCPUs (AMD EPYC, Intel Xeon).", "LAK single point with a core hole, and its absorption at that density, in VASP, 2 runs (161 to 162 atoms): 1,159 to 1,420 s each on 16 vCPUs (AMD EPYC).", "LAK ground state, with core levels and field gradients, in VASP, 2 runs (161 to 162 atoms): 596 to 1,160 s each on 16 vCPUs (AMD EPYC, Intel Xeon)."]}